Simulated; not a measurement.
{"formula": "Cu2NiS4", "space_group": "Imma", "property": "plasma frequency and Fermi velocity", "method": {"name": "r²SCAN", "program": "The DFT code and BoltzTraP2 26.3.1", "known_error": "In our tests on 28 metals, its plasma frequencies missed the measured ones by 13% in the median and were mostly too high, most of all in the magnets Fe and FeSn, at 1.7 and 2.6 times the measured."}, "notes": ["BoltzTraP2 interpolated the bands from 428 irreducible k-points. The sums over the Fermi surface are at 300 K, without spin–orbit coupling. The plasma frequency is Drude's, unscreened. All electrons are taken to have one mean free path λ, which isn't calculated. Correlations that make electrons heavier are left out."], "structure": {"cell": {"a": 6.685, "b": 6.74, "c": 9.928}, "sites": [["Cu", "4c", 0.25, 0.25, 0.25], ["Cu", "4e", 0, 0.25, 0.6369], ["Ni", "4a", 0, 0, 0], ["S", "8h", 0, 0.0161, 0.2294], ["S", "8i", 0.2299, 0.25, 0.0008]], "relaxed_in": "r²SCAN", "starting_structure": "a calculated one from the Alexandria database"}, "values": {"plasma_frequency_eV": 3.06, "rms_fermi_velocity_1e5_m_per_s": 3.11, "resistivity_times_mean_free_path_1e-16_ohm_m2": 17.6, "lowest_plasma_frequency_eV": 2.56, "highest_plasma_frequency_eV": 3.3, "resistivity_times_mean_free_path_along_best_axis_1e-16_ohm_m2": 15.5, "resistivity_times_mean_free_path_along_worst_axis_1e-16_ohm_m2": 23.7}, "ground_state": {"method": "r²SCAN", "program": "dft", "energy_above_hull_meV_per_atom": 89, "magnetic_order": "none"}, "notes_on_the_results": {"notes": ["The plasma frequency is 3.30 eV along b, 3.25 along c and 2.56 along a, with a root mean square of 3.06. On their own k-mesh, these sums have 0.59 states per eV and atom at the Fermi level.", "The resistivity times λ is 15.5 × 10⁻¹⁶ Ω m² along b, 15.6 along c and 23.7 along a, with a harmonic mean of 17.6."]}, "run_times": {"this_property": ["r²SCAN single point with band energies, 5 runs (14 atoms, 200 k-points): from 12 s (bands at 171 k-points) to 27 s (bands at 320 k-points) on 16 vCPUs, summing to 1.8 min.", "BoltzTraP2, band interpolation and Boltzmann transport, 3 runs (14 atoms, 9 bands): from 3 s (64 irreducible k-points) to 4 s (428 irreducible k-points) on 4 vCPUs (Intel Xeon), summing to 10 s.", "Together these used 29 vCPU-minutes."]}}